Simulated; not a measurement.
{"formula": "LiCaP3O9", "space_group": "P-1", "property": "band gap under pressure", "method": {"name": "r²SCAN, from cells of slightly less and more volume with the shape and atoms relaxed, at 0 K", "program": "dft", "known_error": "In our tests of r²SCAN on nine mostly stiff crystals without moments, the gap's dE/d ln V was on average 1.0 eV from the measured one and its dE/dP 7 meV per GPa, though a soft crystal's error per GPa can be many times that."}, "notes": ["The remaining notes are on the crystal's structure and ground state.", "The gap in r²SCAN is typically 20 to 30% too narrow, by our tests."], "values": {"gap_slope_with_pressure_meV_per_GPa": 63.2, "gap_slope_with_log_volume_eV": -3.16, "least_direct_gap_slope_with_log_volume_eV": -3.55, "hydrostatic_bulk_modulus_GPa": 50.0}, "structure": {"cell": {"a": 6.671, "b": 6.943, "c": 7.354, "alpha": 83.59, "beta": 81.11, "gamma": 81.9}, "sites": [["Li", "2i", 0.0332, 0.1662, 0.1743], ["Ca", "2i", 0.4831, 0.776, 0.8577], ["P", "2i", 0.0998, 0.6139, 0.212], ["P", "2i", 0.2821, 0.8443, 0.4482], ["P", "2i", 0.3495, 0.2924, 0.7705], ["O", "2i", 0.1382, 0.7602, 0.0498], ["O", "2i", 0.1376, 0.3628, 0.7031], ["O", "2i", 0.1652, 0.4028, 0.1917], ["O", "2i", 0.1829, 0.6691, 0.39], ["O", "2i", 0.2248, 0.8535, 0.6513], ["O", "2i", 0.2527, 0.022, 0.3174], ["O", "2i", 0.344, 0.1149, 0.9065], ["O", "2i", 0.4382, 0.4532, 0.8353], ["O", "2i", 0.4769, 0.2378, 0.5752]], "relaxed_in": "r²SCAN", "starting_structure": "a measured one from the Crystallography Open Database"}, "ground_state": {"method": "r²SCAN", "program": "dft", "energy_above_hull_meV_per_atom": 0, "band_gap_eV": 6.56, "magnetic_order": "none"}, "notes_on_the_results": {"notes": ["With 2% less and more volume (steps of 0.02 in ln V), and the shape and atoms relaxed, the pressure changes by +1.05 and −0.95 GPa, which is a bulk modulus of 50.0 GPa. Each 1% of volume changes a by 0.11%, b by 0.35% and c by 0.50%, and the angles too.", "The r²SCAN gap changes by +63 meV when squeezed and by −63 meV when stretched, so dE/d ln V is −3.16 eV and dE/dP is 63.2 meV per GPa.", "The least direct gap changes by +71 meV when squeezed and by −71 meV when stretched, so its dE/d ln V is −3.55 eV and its dE/dP is 71.0 meV per GPa."]}, "run_times": {"this_property": ["r²SCAN relaxation in a fixed cell, 11 runs (28 atoms, 140 k-points): from 32 s (4 steps) to 69 s (9 steps) on 16 vCPUs (AMD EPYC), summing to 9.1 min.", "r²SCAN single point with band energies, 3 runs (28 atoms, 36 k-points): from 11 s (bands at 38 k-points) to 16 s (bands at 69 k-points) on 16 vCPUs (AMD EPYC), summing to 41 s.", "Together these used 2.6 vCPU-hours."]}}